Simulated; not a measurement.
{"formula": "CsPaOBr4", "space_group": "C2/m", "property": "relaxed structure and formation energy", "method": {"name": "r²SCAN+rVV10", "program": "dft", "known_error": "On compounds of Pa to Cm in our tests, with or without rVV10, it missed over 50 measured formation enthalpies by 0.07 to 0.08 eV per atom and 147 volumes by 2.2% on average. Its competing phases and elements may have used any of our builds. Put on one zero, their energies agreed within 0.13 meV per atom in nine of ten, but about one magnetic run in fifty ended in another state."}, "notes": ["The values with spin–orbit coupling rest on a further run, with no atom moved. All the others leave it out. With Pa to Cm we haven't tested the coupling's effect on the formation energy against measurement, and it can differ much between functionals and between programs.", "The hull is built from a list of measured and predicted phases of these elements, in the same method. Most of those were relaxed by a learned potential and then loosely by DFT, which in a few left the potential's cell as it was.", "In our tests the cohesive energies of Th to Cm missed by up to 1 eV per atom.", "A label such as Br1 counts that element's sites, in the structure's order.", "Our list of phases has no other structure of this formula, so none was compared.", "Few compounds of Pa have been made, so a missing competing phase is likelier than usual.", "Protactinium has no stable isotope, so this crystal is radioactive.", "Where empty 5f levels set the gap, that in r²SCAN+rVV10 can be far narrower than a hybrid functional's, and we haven't tested it against measurement.", "With spin–orbit coupling a gap in r²SCAN+rVV10 is usually too narrow, so it needn't be nearer the real one than the gap without."], "structure": {"cell": {"a": 13.282, "b": 4.17, "c": 8.688, "beta": 110.07}, "sites": [["Cs", "2a", 0, 0, 0], ["Pa", "2d", 0, 0.5, 0.5], ["O", "2c", 0, 0, 0.5], ["Br", "4i", 0.3432, 0, 0.1914], ["Br", "4i", 0.3527, 0, 0.658]], "relaxed_in": "r²SCAN+rVV10", "before_relaxation": {"source": "a guess, made by putting other elements into another crystal's structure, and relaxing or resizing it with learned potentials", "space_group": "C2/m", "cell": {"a": 14.796, "b": 4.158, "c": 8.803, "beta": 108.06}, "sites": [["Cs", "2a", 0, 0, 0], ["Pa", "2d", 0, 0.5, 0.5], ["O", "2c", 0, 0, 0.5], ["Br", "4i", 0.3607, 0, 0.2045], ["Br", "4i", 0.3641, 0, 0.6554]]}}, "values": {"formation_energy_eV_per_atom": -2.245, "energy_above_hull_meV_per_atom": 2, "cohesive_energy_eV_per_atom": 4.59, "band_gap_eV": 2.43, "gap_is_direct": false, "least_direct_gap_eV": 2.54, "density_g_per_cm3": 5.14, "volume_Å3_per_atom": 32.29, "magnetic_order": "none", "formation_energy_with_spin_orbit_eV_per_atom": -2.258, "band_gap_with_spin_orbit_eV": 2.2, "least_direct_gap_with_spin_orbit_eV": 2.39, "dimensions_of_bonding": 3, "is_polar": false, "nearest_neighbours_Å": {"Pa–O": 2.09, "Pa–Br": 2.75, "Cs–Br": 3.61}, "neighbours": {"Cs": "10 Br (4 at 3.61, 4 at 3.72 and 2 at 4.28 Å) and 2 Cs at 4.17 Å", "Pa": "2 O at 2.09 Å (180° apart) and 4 Br (2 at 2.75 and 2 at 2.77 Å) [PaO₂Br₄ octahedron, angles 87 to 93°]", "O": "2 Pa at 2.09 Å (180° apart)", "Br1": "1 Pa at 2.77 Å and 3 Cs (2 at 3.72 and 1 at 4.28 Å)", "Br2": "1 Pa at 2.75 Å and 2 Cs at 3.61 Å"}, "shortest_distances_of_other_pairs_Å": {"Cs–O": 4.34}, "lowest_mixture_of_other_formulas": [{"formula": "CsPaBr6", "space_group": "C2/c", "share_of_atoms": 0.571, "formation_energy_eV_per_atom": -1.789, "structure_is_by_analogy": true}, {"formula": "PaO2Br", "space_group": "Cmcm", "share_of_atoms": 0.286, "formation_energy_eV_per_atom": -3.254, "structure_is_by_analogy": true}, {"formula": "CsBr", "space_group": "Pm-3m", "share_of_atoms": 0.143, "formation_energy_eV_per_atom": -2.06, "structure_is_from": "the Materials Project"}], "energy_above_that_mixture_meV_per_atom": 2}, "notes_on_the_results": {"notes": ["DFT reaches this structure both by itself and after a learned potential has taken the relaxation's first steps. No distortion of lower symmetry was looked for, except any that an order of spins or orbitals brings, so the crystal may be unstable against one.", "Through its 2 O and 4 Br, Pa shares corners with 2 Pa (Pa–O–Pa 180°). That count leaves out Cs.", "The crystal's strongest bonds, judged by their lengths, formed layers before its relaxation, and now form a three-dimensional network. A bond that joins them, Cs–Br, has shortened from 5.08 to 4.28 Å.", "The formation energy is relative to bcc Cs, tetragonal Pa, O₂ molecules and solid Br₂.", "No moments survive from a start with parallel spins.", "The band gap is indirect, from Γ to the zone-boundary point k = (0.5, 0.5, 0). The least direct gap lies at Γ. Here k is in the reciprocal axes of the conventional cell."]}, "run_times": {"relaxation_and_ground_state": ["The learned potential PET-MAD, first guess at the structure, which DFT may not use (7 atoms): 11 s on 4 vCPUs (Intel Xeon).", "r²SCAN+rVV10 single point, 3 runs (7 atoms): from 8 s (30 k-points) to 13 s (48 k-points, spin-polarised) on 4 vCPUs (AMD EPYC), summing to 33 s.", "r²SCAN+rVV10 relaxation, 3 runs (7 atoms): from 10 s (30 k-points, 2 steps) to 19 s (48 k-points, 7 steps) on 4 vCPUs (AMD EPYC), summing to 41 s.", "r²SCAN+rVV10 relaxation (7 atoms, 200 k-points, 2 steps): 6 s on 16 vCPUs (AMD EPYC).", "r²SCAN+rVV10 single point with band energies (7 atoms, 48 k-points, bands at 88 k-points): 7 s on 16 vCPUs (AMD EPYC).", "r²SCAN+rVV10 single point with band energies (7 atoms, 48 k-points, bands at 27 k-points): 10 s on 4 vCPUs (AMD EPYC).", "r²SCAN+rVV10+SOC single point with band energies, 2 runs (7 atoms, 30 k-points): 5 s (bands at 11 k-points) and 9 s (with a search for the band edges over many further k-points) on 16 vCPUs (AMD EPYC).", "Together these used 14 vCPU-minutes."]}}